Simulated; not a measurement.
{"formula": "Pd4Ag3Au2", "space_group": "C2/m", "property": "Bader charges", "method": {"name": "r²SCAN, with Bader's analysis of the density", "program": "our DFT code", "known_error": "In our tests on over 100 crystals, our DFT code's and VASP's mean charges of an element differed by 0.01 e in the median, and by about 0.3 e at most, in perchlorates, where our DFT code's match a calculation with all the electrons."}, "notes": ["A Bader charge is not an oxidation state: in a salt it's usually smaller, and in an alloy it also counts how the atoms share the space.", "Our own script averages the atoms' charges, and gives any maximum of the density on a bond between two like atoms of a non-metal or metalloid to those atoms.", "Electrons between the atoms, as in an electride, count as an atom's unless the density has a maximum there.", "The values leave out spin–orbit coupling."], "structure": {"cell": {"a": 12.12, "b": 4.041, "c": 6.289, "beta": 108.77}, "sites": [["Pd", "4i", 0.2235, 0, 0.3365], ["Pd", "4i", 0.4428, 0, 0.6649], ["Ag", "2a", 0, 0, 0], ["Ag", "4i", 0.1109, 0, 0.6605], ["Au", "4i", 0.3346, 0, 0.9988]], "relaxed_in": "r²SCAN", "starting_structure": "a calculated one from the Alexandria database"}, "values": {"mean_charges_e": {"Pd": -0.06, "Ag": 0.19, "Au": -0.17}, "mean_basin_volumes_Å3": {"Pd": 16.0, "Ag": 15.2, "Au": 18.0}}, "ground_state": {"method": "r²SCAN", "program": "our DFT code", "energy_above_hull_meV_per_atom": 12, "magnetic_order": "none"}, "notes_on_the_results": {"notes": ["The remaining notes are on the crystal's structure and ground state.", "Another structure of this formula, one from Alexandria in space group C2/m too but with its atoms arranged differently, lies 11 meV per atom below the crystal."]}, "run_times": {"this_property": ["Our DFT code, r²SCAN single point with Bader charges (9 atoms, 640 k-points): 11 s on 16 vCPUs (AMD EPYC)."]}}